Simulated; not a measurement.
{"formula": "CdSe", "space_group": "F-43m", "property": "relaxed structure and ground state", "method": {"name": "PBE0", "program": "dft", "in_general": "The crystal is relaxed with density functional theory in a plane-wave PAW code, using PBE0, a hybrid functional with a quarter of exact exchange, with spin. DFT starts from a learned potential's guess (PET-MAD or PET-OMat) where that lies near the starting structure, and from the starting structure too where the guess goes far. A few collinear magnetic orders are tried wherever a moment survives, and the relaxation keeps the starting symmetry unless such an order lowers it. All this is at 0 K, for perfectly ordered crystals, without zero-point energy, spin–orbit coupling, a Hubbard U or long-range dispersion forces. Here r²SCAN relaxes each crystal first and searches its magnetic orders. PBE0 then relaxes it again on a coarser k-mesh, and its energy is corrected to the usual mesh by the change that r²SCAN shows between the two. In HSE06, where we tested it, that leaves an error of about 2 meV per atom in an insulator, and up to 20 in a metal. Where both functionals give a crystal no moments and a gap of over 0.15 eV, and r²SCAN shows that the coarser mesh displaces its structure, that is corrected in the same way."}, "structure": {"cell": {"a": 6.138}, "sites": [["Cd", "4a", 0, 0, 0], ["Se", "4c", 0.25, 0.25, 0.25]], "relaxed_in": "PBE0", "starting_structure": "a calculated one from the Materials Project", "before_relaxation": {"space_group": "F-43m", "cell": {"a": 6.141}, "sites": [["Cd", "4a", 0, 0, 0], ["Se", "4c", 0.25, 0.25, 0.25]]}}, "values": {"volume_Å3_per_atom": 28.9, "density_g_per_cm3": 5.5, "formation_energy_eV_per_atom": -0.77, "band_gap_eV": 2.08, "least_direct_gap_eV": 2.08, "magnetic_order": "none"}, "notes_on_the_results": {"notes": ["Relaxed CdSe: space group F-43m, 2 atoms in the primitive cell, 28.90 Å³ per atom, 5.50 g/cm³", "Neighbours: Cd has 4 Se at 2.66 Å [CdSe₄ tetrahedron]. Se has 4 Cd at 2.66 Å.", "Formation energy: −0.770 eV per atom, from hcp Cd (space group P6_3/mmc) and trigonal Se (space group P3_121).", "Magnetism: no moments.", "r²SCAN had relaxed the crystal to 28.86 Å³ per atom.", "Band gap (PBE0): 2.08 eV, direct, at Γ. On this structure r²SCAN's gap is 1.03 eV, and direct."]}, "run_times": {"this_calculation": ["r²SCAN single point, 4 runs (2 atoms): from 4 s (5×5×5 k-mesh) to 15 s (6×6×6 k-mesh, spin-polarised) on 4 vCPUs, summing to 30 s.", "r²SCAN relaxation (2 atoms, 6×6×6 k-mesh, 3 steps): 5 s on 4 vCPUs (Intel Xeon).", "PBE0 relaxation (2 atoms, 5×5×5 k-mesh, 3 steps): 6 s on 16 vCPUs (AMD EPYC).", "r²SCAN single point with band energies, 2 runs (2 atoms, 6×6×6 k-mesh): 3 s (bands at 2 k-points) and 4 s (bands at 45 k-points) on 4 vCPUs (AMD EPYC).", "PBE0 single point (2 atoms, 6×6×6 k-mesh): 6 s on 16 vCPUs (AMD EPYC).", "Together these used 6.0 vCPU-minutes."]}}